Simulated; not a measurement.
{"formula": "Cs2YbIBrCl2", "space_group": "I4mm", "property": "Bader charges", "method": {"name": "r²SCAN+rVV10, with Bader's analysis of the density", "program": "our DFT code", "known_error": "In our tests on over 100 crystals, our DFT code's and VASP's mean charges of an element differed by 0.01 e in the median, and by about 0.3 e at most, in perchlorates, where our DFT code's match a calculation with all the electrons."}, "notes": ["A Bader charge is not an oxidation state: in a salt it's usually smaller, and in an alloy it also counts how the atoms share the space.", "Our own script averages the atoms' charges, and gives any maximum of the density on a bond between two like atoms of a non-metal or metalloid to those atoms.", "The values leave out spin–orbit coupling.", "The remaining notes are on the crystal's structure and ground state.", "r²SCAN binds trivalent Yb too weakly, by about 0.6 eV for each Yb atom beyond its usual error, and divalent YbCl₂ by 0.4, in our tests against measurement.", "r²SCAN puts ytterbium's filled 4f states too high, so the real gap may be much wider than r²SCAN's.", "With spin–orbit coupling a gap in r²SCAN+rVV10 is usually too narrow, so it needn't be nearer the real one than the gap without."], "values": {"mean_charges_e": {"Cs": 0.84, "Yb": 1.56, "I": -0.78, "Br": -0.81, "Cl": -0.83}, "mean_basin_volumes_Å3": {"Cs": 39.1, "Yb": 16.3, "I": 56.3, "Br": 46.7, "Cl": 31.6}}, "structure": {"cell": {"a": 5.394, "c": 18.359}, "sites": [["Cs", "2a", 0, 0, 0], ["Cs", "2a", 0, 0, 0.2697], ["Yb", "2a", 0, 0, 0.6274], ["I", "2a", 0, 0, 0.7979], ["Br", "2a", 0, 0, 0.4723], ["Cl", "4b", 0, 0.5, 0.1315]], "relaxed_in": "r²SCAN+rVV10", "starting_structure": "a calculated one from the Open Quantum Materials Database"}, "ground_state": {"method": "r²SCAN+rVV10", "program": "our DFT code", "energy_above_hull_meV_per_atom": 3, "magnetic_order": "none"}, "notes_on_the_results": {"notes": ["The basins leave out 2% of the cell, where the density is under 0.001 electrons per bohr³."]}, "run_times": {"this_property": ["Our DFT code, r²SCAN+rVV10 single point with Bader charges (7 atoms, 147 k-points): 46 s on 4 vCPUs (Intel Xeon)."]}}